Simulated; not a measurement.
{"series": "The ions of CrOₙ(OH)2, in the gas", "what_changes": "the number of O ligands, n", "about": "These values are gathered from the members' own records, and the series may have further members that aren't given here. A pair of members is compared in the methods that have both. The methods disagree on it if two put it in opposite orders, each by more than any stated margin, and it's otherwise too close to tell if one is within that margin. Signs are counted likewise. A percentage is null where the mean size is within the margin. Agreement between methods doesn't show that they're right.", "quantities": [{"quantity": "the vertical ionisation energy, in eV", "methods_and_checks": ["Single points in PySCF, in a triple-zeta basis with diffuse functions (quadruple zeta for CCSD(T)), on ωB97X-D3(BJ) structures, with a shared spin–orbit shift and, unless the value is vertical, zero-point energy. A member may never have been made. The check that follows covers only the members that are marked as within it. On 24 measured vertical ionisation energies of transition metals' compounds (d⁰ and d¹⁰ halides and oxides, metallocenes and two carbonyls), ωB97M-V is off by a mean of 0.22 eV (2.3%), which passes the limit of 5% that was set beforehand, as do its trends."], "members": [{"member": "Cr(OH)2", "ωB97M-V": 8.56, "PBE0-D3(BJ)": 8.52, "r²SCAN-D4": 8.31, "B2GP-PLYP-D3(BJ)": 8.53, "CCSD(T)": 8.59}, {"member": "CrO2(OH)2", "note": "The double hybrid lies 1.81 eV outside the other functionals' range for this value. Either side may be wrong, as where one determinant describes a species badly. In the reference determinant of CCSD(T), CrO2(OH)2⁺ at the neutral's structure is a mixture of spins (⟨S²⟩ is 1.08, against 0.75 for a pure doublet), which makes CCSD(T) and B2GP-PLYP-D3(BJ) less sure.", "ωB97M-V": 11.8, "PBE0-D3(BJ)": 11.61, "r²SCAN-D4": 11.45, "B2GP-PLYP-D3(BJ)": 13.61, "CCSD(T)": 12.07}], "agreement": {"margin": 0.05, "all methods": {"on_each_member's_sign": {"agree": 2, "disagree": 0}, "on_each_pair's_order": {"agree": 1, "disagree": 0}}, "PBE0-D3(BJ) against ωB97M-V": {"on_each_member's_sign": {"agree": 2, "disagree": 0}, "on_each_pair's_order": {"agree": 1, "disagree": 0}, "mean_difference": -0.115, "mean_absolute_difference_as_percent_of_the_mean_size": 1.1, "mean_absolute_difference_in_changes_between_members_as_percent_of_their_mean_size": 4.6}, "r²SCAN-D4 against ωB97M-V": {"on_each_member's_sign": {"agree": 2, "disagree": 0}, "on_each_pair's_order": {"agree": 1, "disagree": 0}, "mean_difference": -0.3, "mean_absolute_difference_as_percent_of_the_mean_size": 2.9, "mean_absolute_difference_in_changes_between_members_as_percent_of_their_mean_size": 3.1}, "B2GP-PLYP-D3(BJ) against ωB97M-V": {"on_each_member's_sign": {"agree": 2, "disagree": 0}, "on_each_pair's_order": {"agree": 1, "disagree": 0}, "mean_difference": 0.89, "mean_absolute_difference_as_percent_of_the_mean_size": 9.0, "mean_absolute_difference_in_changes_between_members_as_percent_of_their_mean_size": 56.8}, "CCSD(T) against ωB97M-V": {"on_each_member's_sign": {"agree": 2, "disagree": 0}, "on_each_pair's_order": {"agree": 1, "disagree": 0}, "mean_difference": 0.15, "mean_absolute_difference_as_percent_of_the_mean_size": 1.5, "mean_absolute_difference_in_changes_between_members_as_percent_of_their_mean_size": 7.4}}}, {"quantity": "the adiabatic ionisation energy, in eV", "methods_and_checks": ["Single points in PySCF, in a triple-zeta basis with diffuse functions (quadruple zeta for CCSD(T)), on ωB97X-D3(BJ) structures, with a shared spin–orbit shift and, unless the value is vertical, zero-point energy. A member may never have been made. Each ion has the lowest form that any start reached. Other isomers weren't searched for, and may lie lower. The check that follows covers only the members that are marked as within it. On 23 measured adiabatic ionisation energies of transition metals' compounds (small oxides, carbonyls, Cp compounds and three monofluorides), ωB97M-V is off by a mean of 0.22 eV (2.9%), which passes the limit of 5% that was set beforehand, as do its trends."], "members": [{"member": "Cr(OH)2", "ωB97M-V": 8.1, "PBE0-D3(BJ)": 8.05, "r²SCAN-D4": 7.82, "B2GP-PLYP-D3(BJ)": 8.04, "CCSD(T)": 8.0}, {"member": "CrO2(OH)2", "note": "The double hybrid lies 1.88 eV outside the other functionals' range for this value. Either side may be wrong, as where one determinant describes a species badly. In the reference determinant of CCSD(T), CrO2(OH)2⁺ is a mixture of spins (⟨S²⟩ is 1.10, against 0.75 for a pure doublet), which makes CCSD(T) and B2GP-PLYP-D3(BJ) less sure.", "ωB97M-V": 11.1, "PBE0-D3(BJ)": 10.97, "r²SCAN-D4": 10.88, "B2GP-PLYP-D3(BJ)": 12.99, "CCSD(T)": 11.44}], "agreement": {"margin": 0.05, "all methods": {"on_each_member's_sign": {"agree": 2, "disagree": 0}, "on_each_pair's_order": {"agree": 1, "disagree": 0}}, "PBE0-D3(BJ) against ωB97M-V": {"on_each_member's_sign": {"agree": 2, "disagree": 0}, "on_each_pair's_order": {"agree": 1, "disagree": 0}, "mean_difference": -0.09, "mean_absolute_difference_as_percent_of_the_mean_size": 0.9, "mean_absolute_difference_in_changes_between_members_as_percent_of_their_mean_size": 2.7}, "r²SCAN-D4 against ωB97M-V": {"on_each_member's_sign": {"agree": 2, "disagree": 0}, "on_each_pair's_order": {"agree": 1, "disagree": 0}, "mean_difference": -0.25, "mean_absolute_difference_as_percent_of_the_mean_size": 2.6, "mean_absolute_difference_in_changes_between_members_as_percent_of_their_mean_size": 2.0}, "B2GP-PLYP-D3(BJ) against ωB97M-V": {"on_each_member's_sign": {"agree": 2, "disagree": 0}, "on_each_pair's_order": {"agree": 1, "disagree": 0}, "mean_difference": 0.915, "mean_absolute_difference_as_percent_of_the_mean_size": 10.2, "mean_absolute_difference_in_changes_between_members_as_percent_of_their_mean_size": 65.0}, "CCSD(T) against ωB97M-V": {"on_each_member's_sign": {"agree": 2, "disagree": 0}, "on_each_pair's_order": {"agree": 1, "disagree": 0}, "mean_difference": 0.12, "mean_absolute_difference_as_percent_of_the_mean_size": 2.3, "mean_absolute_difference_in_changes_between_members_as_percent_of_their_mean_size": 14.7}}}, {"quantity": "the adiabatic electron affinity, in eV", "methods_and_checks": ["Single points in PySCF, in a triple-zeta basis with diffuse functions (quadruple zeta for CCSD(T)), on ωB97X-D3(BJ) structures, with a shared spin–orbit shift and, unless the value is vertical, zero-point energy. A member may never have been made. Each ion has the lowest form that any start reached. Other isomers weren't searched for, and may lie lower. The check that follows covers only the members that are marked as within it. On 36 measured adiabatic electron affinities of transition metals' compounds (mostly oxides and carbonyls, with only two halides), ωB97M-V is off by a mean of 0.20 eV (9.8%), which passes the limit of 12% that was set beforehand, as do its trends."], "members": [{"member": "Cr(OH)2", "ωB97M-V": 0.83, "PBE0-D3(BJ)": 0.9, "r²SCAN-D4": 0.84, "B2GP-PLYP-D3(BJ)": 0.88, "CCSD(T)": 0.86}, {"member": "CrO2(OH)2", "note": "ωB97M-V is 0.50 eV from CCSD(T) for this value, so the main value is unsure. CCSD(T) is unsure, since its triples move it by 0.77 eV for this value. Its own record has more doubts.", "ωB97M-V": 2.99, "PBE0-D3(BJ)": 2.79, "r²SCAN-D4": 2.33, "B2GP-PLYP-D3(BJ)": 1.32, "CCSD(T)": 2.48}], "agreement": {"margin": 0.05, "all methods": {"on_each_member's_sign": {"agree": 2, "disagree": 0}, "on_each_pair's_order": {"agree": 1, "disagree": 0}}, "PBE0-D3(BJ) against ωB97M-V": {"on_each_member's_sign": {"agree": 2, "disagree": 0}, "on_each_pair's_order": {"agree": 1, "disagree": 0}, "mean_difference": -0.065, "mean_absolute_difference_as_percent_of_the_mean_size": 7.1, "mean_absolute_difference_in_changes_between_members_as_percent_of_their_mean_size": 12.5}, "r²SCAN-D4 against ωB97M-V": {"on_each_member's_sign": {"agree": 2, "disagree": 0}, "on_each_pair's_order": {"agree": 1, "disagree": 0}, "mean_difference": -0.325, "mean_absolute_difference_as_percent_of_the_mean_size": 17.5, "mean_absolute_difference_in_changes_between_members_as_percent_of_their_mean_size": 31.0}, "B2GP-PLYP-D3(BJ) against ωB97M-V": {"on_each_member's_sign": {"agree": 2, "disagree": 0}, "on_each_pair's_order": {"agree": 1, "disagree": 0}, "mean_difference": -0.81, "mean_absolute_difference_as_percent_of_the_mean_size": 45.0, "mean_absolute_difference_in_changes_between_members_as_percent_of_their_mean_size": 79.6}, "CCSD(T) against ωB97M-V": {"on_each_member's_sign": {"agree": 2, "disagree": 0}, "on_each_pair's_order": {"agree": 1, "disagree": 0}, "mean_difference": -0.24, "mean_absolute_difference_as_percent_of_the_mean_size": 14.1, "mean_absolute_difference_in_changes_between_members_as_percent_of_their_mean_size": 25.0}}}, {"quantity": "the peak of the total cross section for ionisation by electrons, in Å²", "methods_and_checks": ["The binary-encounter-Bethe (BEB) model, on PySCF's Hartree–Fock orbitals with its threshold moved to DFT's ionisation energy, or on G₀W₀'s levels from ωB97X-D3(BJ). Both have core potentials beyond Ne. On 1 measured peak cross section of a transition metal's compound, BEB on Hartree–Fock's levels is off by 0.30 Å² (2.0%), but that is too few to judge."], "members": [{"member": "Cr(OH)2", "BEB on Hartree–Fock's levels": 7.05, "BEB on G₀W₀'s levels": 8.42}, {"member": "CrO2(OH)2", "BEB on Hartree–Fock's levels": 8.49, "BEB on G₀W₀'s levels": 10.3}], "agreement": {"BEB on G₀W₀'s levels against BEB on Hartree–Fock's levels": {"on_each_member's_sign": {"agree": 2, "disagree": 0}, "on_each_pair's_order": {"agree": 1, "disagree": 0}, "mean_difference": 1.59, "mean_absolute_difference_as_percent_of_the_mean_size": 20.5, "mean_absolute_difference_in_changes_between_members_as_percent_of_their_mean_size": 30.6}}}, {"quantity": "the mean static electronic polarisability, in Å³", "methods_and_checks": ["ωB97M-V without its VV10 term, in PySCF, with all electrons in x2c-TZVPPall and diffuse functions. The polarisability is the electronic part alone, from the dipole in small static fields. The check that follows covers only the members that are marked as within it. On 16 measured polarisabilities (of hydrides, halides, three metallocenes and OsO4), ωB97M-V is off by a mean of 0.31 Å³ (3.6%), which passes the limit of 6% that was set beforehand, as do its trends."], "members": [{"member": "Cr(OH)2", "ωB97M-V": 6.41}, {"member": "CrO2(OH)2", "ωB97M-V": 7.25}]}]}